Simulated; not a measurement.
{"formula": "CaCuO2", "space_group": "Cmmm", "property": "orbital make-up of the electronic states", "method": {"name": "r²SCAN+U (U = 3 eV on Cu), with Löwdin's projections of the states", "program": "our DFT code", "known_error": "In our tests on eleven compounds of Cr to Ni, VASP's U, which acts on other orbitals than our DFT code's, gave the d states 1 to 9 points more of the valence edge, in one made the lowest empty state another band's, and moved the d states' centre up by up to 0.4 eV and the anion's p down by up to 0.6 in the five where those were compared, while another choice of orbitals often changes a share by 10 to 60% of itself."}, "notes": ["Our DFT code projects the states on free atoms' orbitals, made orthogonal by Löwdin's method, and our own script averages over energy, so counts and shares are approximate.", "A shell's centre is the mean energy of the middle 80% of its filled states, over all its element's atoms, and its marks are the means around their 10% and 90% points. Its count includes its share of the bonds, so a formally empty shell has one too.", "What a shell has below the lowest energy that is counted, as in the 2s bands of N, O and F, is left out, so its count can be short.", "Energies are from the valence-band top, and states are counted down to −12 eV. A shell may have gaps between its marks, so its centre is a mean and needn't be a level. Weight in a distant band can pull a mark far out, and the centre too.", "The U lowers the filled states of the shell that it acts on and raises the empty ones, so these figures depend on its size.", "The shares of the highest filled and the lowest empty state are means over any states that are degenerate with them. Those within 0.3 eV can differ, since a flatter band nearby can outweigh that state.", "The rest of the states lies in shells that aren't named, such as most elements' outer s, or in no orbital, as between the atoms. Most metals' empty p shells aren't projected on, so their neighbours' counts and shares take in part of that weight.", "The empty d shell of Ca is projected on for the shares, and not for the counts.", "The d shell of Ca is wide enough to take in part of the neighbours' states, so its weight in the filled states can be too high.", "The remaining notes are on the crystal's structure and ground state.", "In our tests on ten oxides and oxychlorides of divalent Cu, the gap in r²SCAN with a U missed measured ones by 0.4 eV on average, and was from 1.0 too narrow to 0.4 too wide.", "r²SCAN+U can choose the wrong magnetic order, or give one to a crystal that really has none."], "caution": "The crystal's structure or ground state is in some doubt; see the notes after the results.", "structure": {"cell": {"a": 6.582, "b": 9.274, "c": 3.133}, "sites": [["Ca", "4e", 0.25, 0.25, 0], ["Cu", "2c", 0.5, 0, 0.5], ["Cu", "2d", 0, 0, 0.5], ["O", "4g", 0.1955, 0, 0], ["O", "4j", 0, 0.2983, 0.5]], "relaxed_in": "r²SCAN+U (U = 3 eV on Cu)", "starting_structure": "a calculated one from the Materials Project"}, "values": {"filled_shells": {"Cu 3d": {"electrons_per_atom": 9.3, "centre_eV": -3.97, "lower_mark_eV": -5.5, "upper_mark_eV": -2.0}, "O 2p": {"electrons_per_atom": 5.3, "centre_eV": -2.61, "lower_mark_eV": -5.0, "upper_mark_eV": -1.2}}, "shares_within_0.3_eV_of_the_valence_band_top_percent": {"O 2p": 75, "Cu 3d": 21, "Ca 3d": 2, "the rest": 2}, "shares_within_0.3_eV_of_the_conduction_band_bottom_percent": {"Cu 3d": 57, "O 2p": 27, "Ca 3d": 2, "the rest": 15}, "shares_of_the_highest_filled_state_percent": {"O 2p": 77, "Cu 3d": 21, "Ca 3d": 1, "the rest": 1}, "shares_of_the_lowest_empty_state_percent": {"Cu 3d": 61, "O 2p": 18, "Ca 3d": 2, "the rest": 19}}, "ground_state": {"method": "r²SCAN+U", "program": "our DFT code", "energy_above_hull_meV_per_atom": 89, "magnetic_order": "antiferromagnetic"}, "notes_on_the_results": {"notes": ["The remaining notes are on the crystal's structure and ground state.", "Another structure of this formula, one from the Materials Project in space group P4/mmm, lies 76 meV per atom below the crystal.", "The electrons with a U may settle in several states, and this is the lowest that a search found in this cell."]}, "run_times": {"this_property": ["Our DFT code, r²SCAN+U single point with density of states, 2 runs (16 atoms, 180 k-points, 1,089-point k-mesh for the density of states, spin-polarised): 31 to 33 s each on 16 vCPUs (AMD EPYC).", "Of these, the runs added for the analysis of the shells (methods run: r²SCAN+U) used 8.3 vCPU-minutes.", "Of these, the runs added for the analysis of the band edges (methods run: r²SCAN+U) used 8.8 vCPU-minutes.", "A calculation may also rest on runs that weren't added for it."]}}